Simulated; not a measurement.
{"material": "amorphous SiO₂/largely crystalline HfO₂ with an oxide layer of 50% Nd and 50% U, at 3.6×10¹⁴ cations/cm²", "family": "thinner and thicker dipole layers between amorphous silica and largely crystalline hafnia", "design": {"dopant": "U", "codopant": "Nd", "share": 50, "cations": 4}, "added_cations_1e14_per_cm2": {"Nd": 1.81, "U": 1.81}, "method": "Learned potentials made this structure. NEP89 quenched the two films, and PET-MAD relaxed them, and then, with every mass set to 25 u, melted the middle of the stack at 5000 K, held it at 3200 K for 4.5 ps, cooled it to 1400 K in 9 ps and then to 100 K, and relaxed it. r²SCAN in our DFT code at 500 eV (PAW, Γ point, dipole correction) then relaxed it for up to 12 steps, towards 0.12 eV/Å. Atoms tagged 0 stayed where the potentials put them, and those tagged 2 moved as one body. The undoped stacks' and crystalline oxides' values were calculated beforehand in our DFT code, with the same PAW files. A threshold shift is the vacuum step of a blank, which is the same stack with a layer of HfO₂, less this stack's. The learned potential is poor for open 4f shells, so it melted La in place of Nd, and only the DFT relaxation tells the two apart. There Nd is trivalent, with its 4f electrons held in the core, so their levels are left out of the gap. The blank's layer has as many cations as this one. What HSE06 adds to the blank is taken from a blank with eight. No cell was tested for whether bonds still join the silica to the hafnia.", "check_against_measurements": "At this dose the method failed its check. With La, Al and Y, mean shifts from the blank were 0.165 V off, where predicting no shift gives 0.166, though the three came out in the measured order. From the stack with no layer, which wasn't the check's zero, they were 0.05 V off. The measured values were interpolated or scaled from other doses, and the other elements and quantities are unchecked at this one. No measured shift was compared for Nd. No measured shift was compared for U.", "limits": "There is no silicon channel, gate metal or fixed charge, and the layer was put at the interface by hand. The potentials have no explicit long-range electrostatics. PET-MAD's energies favour large dipoles more than r²SCAN's do, so it probably exaggerates differences between layers. The slab's free faces can set its gap. The melt's height is fixed by an assumed volume for each oxide, which the added thickness mostly repeats.", "note": "This is one small glass. Its step scatters from glass to glass by 0.6 to 1.2 V, depending on the layer, so only the mean of many is a prediction. A state's shares are as our DFT code divides it among the atoms, and another division would give other shares.", "caution": "Some of these results are doubtful; see the notes after them.", "zero_of_the_shifts": "The blank only adds HfO₂ to HfO₂, which should shift nothing, yet its vacuum step lies 0.21 ± 0.05 V from that of the stack with no layer, for an unknown cause. So the zero of these shifts is unsure by about that much, and those from the blank were mostly more negative than the measured ones.", "threshold_shift_of_all_cells_V": {"mean": -0.228, "standard_error": 0.063, "cells": 125, "mean_from_the_stack_with_no_layer": -0.016}, "r2SCAN": {"vacuum_step_hafnia_less_silica_eV": -1.738, "slab_gap_eV": 1.846, "highest_filled_state_shares": {"Si": 0.03, "O": 0.94, "Hf": 0.0, "U": 0.01, "Nd": 0.02}, "lowest_empty_state_shares": {"Si": 0.0, "O": 0.1, "Hf": 0.01, "U": 0.89, "Nd": 0.0}, "threshold_shift_V": -0.083, "largest_force_left_eV_per_angstrom": 0.107, "dopants": {"Nd": {"effective_coordination_number": 5.4, "oxygen_bond_angstrom": 2.399, "share_of_its_oxygens_on_Si": 0.36, "share_of_its_oxygens_on_Hf": 0.82}, "U": {"effective_coordination_number": 5.36, "oxygen_bond_angstrom": 2.067, "share_of_its_oxygens_on_Si": 0.17, "share_of_its_oxygens_on_Hf": 0.83}}, "Si_O_Si_bridges": 44, "oxygens_on_one_Si": 8, "O_O_bonds": 0}, "structure_from_the_learned_potentials": {"cell_angstrom": [10.5, 10.5, 28.0], "elements": "Si Si Si O O O O O Si O O O O O O O O O Si O Si O O O Si O O O O O Si O Si O O Si Si O Si Si Si O O O Si O O O Si O O Si O Si Si O O O O O O O O Si O O O Si Si O Si Si Hf O O Hf Hf O Hf O O O O O O Hf O Hf O Hf Hf O O Hf Hf O O O O Hf O O Hf O O O O Hf Hf Hf O Hf O O O O O Hf O O O O O Hf O Hf Hf O Hf O O O Hf O Hf O O O O O Hf O O O U O O Nd Nd U O O O O O O O", "tags": "1010001100100101101101001010101101011000111101100110110100011001010110001221222122211212222212121222111211211122111121211121212211112222212111211111111111111", "positions_angstrom": [[5.648, 7.952, 11.332], [5.356, 6.507, 5.81], [5.445, 1.761, 9.185], [4.18, 5.397, 5.649], [1.628, 4.806, 5.577], [1.114, 8.47, 7.744], [4.459, 2.741, 9.998], [3.837, 3.608, 12.506], [8.049, 5.33, 6.022], [6.78, 2.412, 8.475], [10.232, 10.257, 12.087], [6.089, 2.103, 5.958], [2.906, 4.525, 7.873], [0.975, 2.831, 15.225], [0.042, 10.028, 5.945], [9.554, 1.093, 15.541], [6.414, 6.649, 11.856], [6.75, 5.894, 5.217], [2.875, 5.603, 9.103], [6.591, 9.18, 11.759], [1.043, 8.726, 6.152], [5.503, 7.982, 9.721], [2.514, 9.02, 5.592], [9.442, 9.755, 8.278], [0.493, 1.783, 9.483], [4.476, 9.098, 7.496], [2.298, 7.158, 13.801], [7.927, 3.803, 6.53], [2.175, 9.603, 12.422], [8.487, 1.21, 6.727], [6.592, 5.21, 12.532], [1.516, 0.799, 10.331], [0.017, 8.71, 8.902], [8.033, 5.042, 13.19], [3.513, 2.834, 5.936], [1.129, 10.017, 11.273], [9.42, 1.197, 11.902], [0.571, 7.324, 5.491], [4.574, 1.642, 6.309], [4.758, 7.742, 8.33], [4.402, 3.868, 14.041], [9.591, 1.636, 10.33], [5.903, 0.71, 10.339], [3.104, 4.32, 14.935], [0.358, 5.767, 5.93], [0.967, 3.294, 9.681], [0.874, 8.834, 10.243], [5.62, 6.753, 7.393], [9.351, 6.058, 8.456], [1.452, 5.78, 9.825], [9.39, 4.96, 9.659], [4.083, 9.208, 5.915], [3.919, 5.201, 10.301], [0.371, 4.671, 10.351], [9.804, 0.37, 7.149], [9.546, 7.462, 9.193], [4.896, 7.964, 5.191], [0.142, 5.61, 7.551], [4.504, 1.344, 7.914], [7.85, 0.995, 12.155], [0.371, 4.709, 11.938], [0.369, 1.413, 7.854], [4.37, 0.25, 5.491], [4.549, 3.92, 11.062], [9.456, 5.36, 5.195], [3.8, 9.136, 14.371], [3.315, 7.041, 8.496], [3.077, 8.387, 13.111], [6.425, 0.285, 11.841], [8.207, 6.273, 7.342], [3.06, 4.377, 6.25], [7.349, 2.369, 6.939], [9.963, 8.099, 16.661], [9.887, 5.32, 22.753], [6.39, 8.127, 22.808], [8.042, 0.247, 18.558], [1.14, 9.278, 22.377], [9.889, 0.07, 22.754], [8.137, 4.027, 22.382], [4.269, 3.882, 17.509], [1.139, 7.808, 20.987], [1.137, 5.284, 20.795], [2.887, 5.32, 22.749], [7.031, 4.53, 16.809], [4.546, 1.377, 17.005], [2.889, 1.444, 21.279], [2.856, 6.148, 19.087], [8.141, 9.277, 22.382], [6.386, 2.877, 22.809], [6.388, 1.441, 21.284], [1.138, 4.028, 22.377], [8.136, 2.556, 20.995], [5.572, 5.003, 13.842], [2.889, 6.694, 21.279], [8.084, 5.257, 18.708], [4.647, 0.033, 20.796], [6.279, 1.335, 19.084], [2.89, 8.13, 22.804], [4.644, 5.284, 20.797], [4.639, 4.028, 22.379], [9.388, 4.237, 15.64], [1.251, 1.239, 17.025], [6.547, 8.034, 17.304], [8.139, 7.807, 20.993], [6.837, 7.192, 15.27], [6.347, 9.352, 18.826], [8.138, 5.281, 20.799], [1.302, 0.048, 18.674], [10.094, 2.661, 16.994], [4.743, 5.446, 18.664], [4.641, 7.808, 20.991], [9.886, 1.442, 21.282], [10.228, 2.011, 13.036], [9.906, 1.102, 19.022], [9.656, 4.029, 18.42], [6.369, 4.035, 19.114], [8.138, 0.032, 20.799], [6.125, 2.81, 17.564], [6.388, 5.318, 22.756], [5.293, 9.527, 16.466], [1.492, 3.753, 17.548], [9.828, 6.417, 19.249], [1.137, 0.033, 20.795], [4.711, 0.39, 14.959], [9.892, 8.129, 22.805], [4.593, 10.465, 18.542], [4.642, 9.278, 22.38], [1.136, 2.557, 20.988], [2.866, 2.773, 16.387], [2.965, 9.356, 18.099], [6.464, 6.628, 19.103], [0.958, 6.623, 16.954], [6.39, 6.691, 21.283], [4.639, 2.558, 20.989], [9.888, 6.693, 21.28], [6.389, 0.068, 22.758], [2.89, 0.07, 22.747], [5.493, 0.569, 13.133], [2.887, 2.88, 22.803], [4.838, 6.831, 17.187], [0.965, 5.413, 18.589], [2.985, 1.18, 19.226], [9.889, 2.879, 22.806], [9.663, 6.86, 14.903], [8.02, 5.664, 15.28], [4.167, 7.994, 11.983], [8.348, 6.743, 17.241], [0.842, 5.115, 14.034], [2.998, 7.831, 16.284], [0.694, 0.782, 14.668], [7.996, 1.92, 17.337], [8.272, 9.337, 17.098], [4.965, 2.617, 14.927], [2.808, 1.075, 14.895], [0.654, 9.35, 15.418], [0.219, 8.987, 18.223], [6.126, 4.13, 11.419]]}, "structure_after_r2SCAN": {"cell_angstrom": [10.5, 10.5, 28.0], "elements": "Si Si Si O O O O O Si O O O O O O O O O Si O Si O O O Si O O O O O Si O Si O O Si Si O Si Si Si O O O Si O O O Si O O Si O Si Si O O O O O O O O Si O O O Si Si O Si Si Hf O O Hf Hf O Hf O O O O O O Hf O Hf O Hf Hf O O Hf Hf O O O O Hf O O Hf O O O O Hf Hf Hf O Hf O O O O O Hf O O O O O Hf O Hf Hf O Hf O O O Hf O Hf O O O O O Hf O O O U O O Nd Nd U O O O O O O O", "tags": "1010001100100101101101001010101101011000111101100110110100011001010110001221222122211212222212121222111211211122111121211121212211112222212111211111111111111", "positions_angstrom": [[5.623, 8.121, 11.296], [5.356, 6.507, 5.81], [5.439, 1.778, 9.153], [4.18, 5.397, 5.649], [1.628, 4.806, 5.577], [1.114, 8.47, 7.744], [4.478, 2.767, 9.977], [3.91, 3.702, 12.438], [8.049, 5.33, 6.022], [6.78, 2.412, 8.475], [10.168, 10.39, 12.004], [6.089, 2.103, 5.958], [2.906, 4.525, 7.873], [0.854, 3.356, 14.937], [0.042, 10.028, 5.945], [9.5, 1.555, 15.318], [6.458, 6.803, 11.61], [6.75, 5.894, 5.217], [2.865, 5.615, 9.084], [6.544, 9.321, 11.838], [1.043, 8.726, 6.152], [5.452, 8.158, 9.699], [2.514, 9.02, 5.592], [9.442, 9.755, 8.278], [0.463, 1.865, 9.432], [4.476, 9.098, 7.496], [2.276, 7.528, 13.84], [7.927, 3.803, 6.53], [2.164, 9.826, 12.335], [8.487, 1.21, 6.727], [6.611, 5.394, 12.323], [1.469, 0.883, 10.276], [0.017, 8.71, 8.902], [8.037, 5.291, 13.027], [3.513, 2.834, 5.936], [1.073, 10.122, 11.211], [9.337, 1.296, 11.726], [0.571, 7.324, 5.491], [4.574, 1.642, 6.309], [4.758, 7.742, 8.33], [4.438, 4.204, 13.9], [9.504, 1.68, 10.159], [5.876, 0.687, 10.255], [3.099, 4.658, 14.718], [0.358, 5.767, 5.93], [0.937, 3.356, 9.742], [0.846, 8.879, 10.255], [5.62, 6.753, 7.393], [9.351, 6.058, 8.456], [1.449, 5.825, 9.802], [9.382, 4.987, 9.683], [4.083, 9.208, 5.915], [3.938, 5.25, 10.258], [0.366, 4.754, 10.39], [9.804, 0.37, 7.149], [9.554, 7.461, 9.194], [4.896, 7.964, 5.191], [0.142, 5.61, 7.551], [4.504, 1.344, 7.914], [7.796, 1.134, 12.067], [0.394, 4.908, 11.97], [0.369, 1.413, 7.854], [4.37, 0.25, 5.491], [4.596, 3.979, 10.988], [9.456, 5.36, 5.195], [3.73, 9.566, 14.296], [3.315, 7.041, 8.496], [3.087, 8.695, 13.081], [6.375, 0.423, 11.778], [8.207, 6.273, 7.342], [3.06, 4.377, 6.25], [7.349, 2.369, 6.939], [9.847, 8.707, 16.382], [9.758, 6.015, 22.404], [6.261, 8.822, 22.46], [7.91, 0.853, 18.227], [1.011, 9.973, 22.029], [9.76, 0.764, 22.406], [8.008, 4.722, 22.034], [4.12, 4.449, 17.249], [1.01, 8.503, 20.638], [1.008, 5.978, 20.446], [2.758, 6.015, 22.4], [6.92, 5.124, 16.434], [4.368, 1.932, 16.76], [2.76, 2.139, 20.93], [2.725, 6.79, 18.704], [8.012, 9.972, 22.033], [6.256, 3.572, 22.461], [6.259, 2.136, 20.935], [1.009, 4.723, 22.028], [8.007, 3.251, 20.647], [5.54, 5.38, 13.604], [2.76, 7.389, 20.93], [7.961, 5.851, 18.378], [4.518, 0.728, 20.448], [6.155, 1.966, 18.731], [2.76, 8.825, 22.456], [4.515, 5.979, 20.448], [4.51, 4.722, 22.031], [9.383, 4.865, 15.44], [1.154, 1.812, 16.731], [6.444, 8.615, 17.022], [8.01, 8.502, 20.644], [6.741, 7.793, 14.956], [6.278, 9.956, 18.57], [8.009, 5.975, 20.45], [1.184, 0.637, 18.381], [9.934, 3.24, 16.727], [4.625, 6.046, 18.329], [4.512, 8.503, 20.642], [9.757, 2.136, 20.933], [10.157, 2.228, 12.762], [9.784, 1.758, 18.649], [9.523, 4.618, 18.172], [6.254, 4.651, 18.727], [8.009, 0.726, 20.451], [5.988, 3.397, 17.157], [6.259, 6.013, 22.407], [5.198, 10.127, 16.306], [1.326, 4.338, 17.258], [9.698, 7.062, 18.894], [1.008, 0.728, 20.446], [4.63, 0.876, 14.776], [9.763, 8.824, 22.456], [4.498, 11.061, 18.285], [4.513, 9.973, 22.031], [1.007, 3.252, 20.639], [2.727, 3.278, 16.252], [2.84, 9.957, 17.896], [6.351, 7.255, 18.765], [0.827, 7.2, 16.637], [6.261, 7.386, 20.934], [4.51, 3.253, 20.641], [9.759, 7.387, 20.932], [6.26, 0.763, 22.409], [2.761, 0.765, 22.399], [5.411, 0.904, 12.97], [2.758, 3.575, 22.454], [4.735, 7.406, 16.853], [0.815, 6.013, 18.287], [2.841, 1.855, 18.874], [9.76, 3.574, 22.458], [9.565, 7.43, 14.582], [7.932, 6.254, 14.958], [4.17, 8.149, 12.015], [8.241, 7.324, 16.907], [0.817, 5.645, 13.984], [2.824, 8.388, 16.179], [0.659, 1.328, 14.438], [7.866, 2.513, 16.984], [8.151, 9.919, 16.78], [5.174, 3.068, 14.812], [2.758, 1.64, 14.64], [0.628, 9.885, 15.223], [0.068, 9.588, 17.96], [6.178, 4.229, 11.298]]}, "notes_on_the_results": {"known_limit": "Where our DFT code holds a lanthanide's 4f shell in the core, it uses pslibrary's PAW files with an added f projector. That projector was set by agreement with VASP, so a repeat in VASP isn't wholly independent. "}, "run_times": ["melt and quench of 2 cells with the learned potential PET-MAD, 64 runs (157 atoms): 1,991 to 5,179 s each on 4 vCPUs (AMD EPYC, Intel Xeon).", "r²SCAN relaxation in our DFT code, 126 runs (157 atoms): 367 to 2,082 s each on 16 vCPUs (AMD EPYC, Intel Xeon).", "HSE06 single point in our DFT code, 4 runs (157 atoms): 545 to 947 s each on 16 vCPUs (AMD EPYC)."]}